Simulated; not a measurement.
{"formula": "AuNb2Se6", "space_group": "C2/m", "property": "one free layer's structure and bands, and the energy to peel it off the crystal", "method": {"name": "r²SCAN+rVV10", "program": "dft", "known_error": "In our tests its exfoliation energies lay within the wide scatter of measurements for three crystals and 35% under the one measurement for a fourth, and of gapless layers only graphene has been compared, whose work function it put 0.3 eV too low."}, "notes": ["The layer's values leave out spin–orbit coupling.", "The shortest contact between the crystal's layers is Se–Se.", "The layer was relaxed with about 14 Å of vacuum between its images, keeping its symmetry, and wasn't tested for distortions or unstable vibrations. Its cell is converged to about 0.3% by its stress, with any steps made between relaxations in fixed cells.", "The space group and the ground state are the bulk crystal's, as are the sizes of the errors in the later notes, though their warnings about the method hold for the layer too."], "structure": {"free_layer": {"layer_group_in_its_standard_setting": "c2/m11", "cell": {"a": 3.425, "b": 9.698, "gamma": 100.17}, "columns": ["element", "x", "y", "height_Å"], "atoms": [["Au", 0.0, 0.0, 0.0], ["Nb", 0.3505, 0.701, -0.472], ["Nb", 0.6495, 0.299, 0.472], ["Se", 0.9178, 0.8356, -1.974], ["Se", 0.7572, 0.5143, -1.38], ["Se", 0.1096, 0.2192, -1.374], ["Se", 0.8904, 0.7808, 1.374], ["Se", 0.2428, 0.4857, 1.38], ["Se", 0.0822, 0.1644, 1.974]], "relaxed_in": "r²SCAN+rVV10"}, "bulk_crystal": {"cell": {"a": 12.597, "b": 3.423, "c": 10.543, "beta": 116.24}, "sites": [["Au", "2a", 0, 0, 0], ["Nb", "4i", 0.3176, 0, 0.7083], ["Se", "4i", 0.01, 0, 0.2435], ["Se", "4i", 0.223, 0, 0.131], ["Se", "4i", 0.3413, 0, 0.46]], "relaxed_in": "r²SCAN+rVV10", "starting_structure": "a calculated one from the Alexandria database"}}, "values": {"exfoliation_energy_meV_per_Å2": 22.8, "exfoliation_energy_meV_per_atom": 83, "layer_band_gap_eV": 0.0, "layer_states_at_fermi_level_per_eV_per_atom": 0.35, "layer_work_function_eV": 4.99, "layer_magnetic_order": "none", "layer_thickness_between_outermost_nuclei_Å": 3.95, "layer_strain_when_freed_percent": {"least": -0.5, "greatest": 0.1}, "layer_spacing_in_the_crystal_Å": 6.21, "shortest_contact_between_layers_Å": 3.56}, "ground_state": {"method": "r²SCAN+rVV10", "program": "dft", "energy_above_hull_meV_per_atom": 20, "magnetic_order": "none"}, "run_times": {"this_property": ["r²SCAN+rVV10 single point, 11 runs (9 atoms): from 50 s (96 k-points, cell with vacuum) to 8.3 min (1,056 k-points) on 4 vCPUs, summing to 28 min.", "r²SCAN+rVV10 single point (9 atoms, 96 k-points, cell with vacuum): 8 s on 16 vCPUs (AMD EPYC).", "r²SCAN+rVV10 relaxation in a fixed cell, 4 runs (9 atoms, 96 k-points, cell with vacuum): from 57 s (4 steps) to 90 s (5 steps) on 4 vCPUs, summing to 4.8 min.", "r²SCAN+rVV10 single point with band energies (9 atoms, 96 k-points, bands at 114 k-points, cell with vacuum): 19 s on 16 vCPUs (Intel Xeon).", "Together these used 2.3 vCPU-hours."]}}